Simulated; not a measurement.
{"formula": "YCo4Si2", "space_group": "P4_2/mnm", "property": "orbital make-up of the electronic states", "method": {"name": "r²SCAN, with Löwdin's projections of the states", "program": "our DFT code", "known_error": "In our tests on 61 crystals, our DFT code and VASP agreed within 0.05 eV on a centre and 1 point on a share nine times in ten, but another choice of orbitals often changes a share by 10 to 60% of itself, and typically moves a centre by 0.1 eV, or by 0.3 for an early metal's d and 0.7 for a metal's p."}, "notes": ["Our DFT code projects the states on free atoms' orbitals, made orthogonal by Löwdin's method, and our own script averages over energy, so counts and shares are approximate.", "A shell's centre is the mean energy of the middle 80% of its filled states, over all its element's atoms, and its marks are the means around their 10% and 90% points. Its count includes its share of the bonds, so a formally empty shell has one too.", "Energies are from the Fermi level, and states are counted down to −12 eV, or −17 for Y 4d and Si 3p. A shell may have gaps between its marks, so its centre is a mean and needn't be a level. Weight in a distant band can pull a mark far out, and the centre too.", "Densities of states are of both spins, and are converged to about 5%, except beside narrow peaks and in dips. Those at the Fermi level are averaged over about 0.1 eV, so beside a steep edge they take in its tail.", "The rest of the states lies in shells that aren't named, such as most elements' outer s, or in no orbital, as between the atoms. Most metals' empty p shells aren't projected on, so their neighbours' counts and shares take in part of that weight.", "The d shell of Y is wide enough to take in part of the neighbours' states, so its weight in the filled states and at the Fermi level can be too high.", "The remaining notes are on the crystal's structure and ground state.", "r²SCAN puts the magnetic metals Cr, Fe and Co too low in energy beside many of their compounds, so one that has been made can seem unstable, most of all where that element is among its competing phases.", "r²SCAN can give a metal moments that are too large, or that the real one lacks, and can choose the wrong order."], "caution": "The crystal's structure or ground state is in some doubt; see the notes after the results.", "values": {"filled_shells": {"Y 4d": {"electrons_per_atom": 2.5, "centre_eV": -2.9, "lower_mark_eV": -7.9, "upper_mark_eV": -0.4}, "Co 3d": {"electrons_per_atom": 7.8, "centre_eV": -2.44, "lower_mark_eV": -4.4, "upper_mark_eV": -0.8}, "Si 3p": {"electrons_per_atom": 3.1, "centre_eV": -3.65, "lower_mark_eV": -5.9, "upper_mark_eV": -0.9}}, "states_at_the_fermi_level_per_eV_per_atom": 0.68, "mean_states_per_eV_per_atom_in_ranges_from_the_fermi_level": {"−1.5 to 0 eV": 1.0, "−0.3 to 0 eV": 0.73, "0 to 0.3 eV": 0.73, "0 to 1.5 eV": 0.71}, "shares_at_the_fermi_level_percent": {"Co 3d": 73, "Si 3p": 12, "Y 4d": 9, "the rest": 6}, "states_at_the_fermi_level_per_eV_per_atom_of_its_element": {"Y 4d": 0.42, "Co 3d": 0.87, "Si 3p": 0.28}}, "structure": {"cell": {"a": 7.037, "c": 3.773}, "sites": [["Y", "2a", 0, 0, 0], ["Co", "8i", 0.1502, 0.5885, 0], ["Si", "4f", 0.2824, 0.2824, 0]], "relaxed_in": "r²SCAN", "starting_structure": "a calculated one from the Alexandria database"}, "ground_state": {"method": "r²SCAN", "program": "our DFT code", "energy_above_hull_meV_per_atom": 122, "magnetic_order": "ferromagnetic", "kind_of_order_is_decided_in_this_method": false}, "notes_on_the_results": {"notes": ["Within 1.5 eV of the Fermi level the density of states, per eV and atom and averaged over about 0.1 eV, is highest (1.35) at −0.90 eV. Within 1.5 eV of the Fermi level it is lowest (0.45) at +1.30 eV.", "The remaining notes are on the crystal's structure and ground state.", "The magnetic order is undecided, since the lowest states are too close to rank with confidence."]}, "run_times": {"this_property": ["Our DFT code, r²SCAN single point with density of states (14 atoms, 250 k-points, 1,700-point k-mesh for the density of states, spin-polarised): 62 s on 16 vCPUs (AMD EPYC)."]}}